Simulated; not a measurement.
{"formula": "BaSrAuP", "space_group": "F-43m", "property": "Bader charges", "method": {"name": "r²SCAN+rVV10, with Bader's analysis of the density", "program": "our DFT code", "known_error": "In our tests on over 100 crystals, our DFT code's and VASP's mean charges of an element differed by 0.01 e in the median, and by about 0.3 e at most, in perchlorates, where our DFT code's match a calculation with all the electrons."}, "notes": ["A Bader charge is not an oxidation state: in a salt it's usually smaller, and in an alloy it also counts how the atoms share the space.", "Our own script averages the atoms' charges, and gives any maximum of the density on a bond between two like atoms of a non-metal or metalloid to those atoms.", "The values leave out spin–orbit coupling."], "caution": "The crystal's structure or ground state is in some doubt; see the notes after the results.", "structure": {"cell": {"a": 7.657}, "sites": [["Ba", "4a", 0, 0, 0], ["Sr", "4b", 0.5, 0.5, 0.5], ["Au", "4c", 0.25, 0.25, 0.25], ["P", "4d", 0.75, 0.75, 0.75]], "relaxed_in": "r²SCAN+rVV10", "starting_structure": "a calculated one from the Alexandria database"}, "values": {"mean_charges_e": {"Ba": 1.28, "Sr": 1.43, "Au": -1.02, "P": -1.69}, "mean_basin_volumes_Å3": {"Ba": 25.4, "Sr": 19.5, "Au": 32.6, "P": 34.7}}, "ground_state": {"method": "r²SCAN+rVV10", "program": "our DFT code", "energy_above_hull_meV_per_atom": 67, "magnetic_order": "none"}, "notes_on_the_results": {"notes": ["The remaining notes are on the crystal's structure and ground state.", "At its size, the gap in r²SCAN+rVV10 is typically 20 to 40% too narrow, by our tests, and can be under half the real one."]}, "run_times": {"this_property": ["Our DFT code, r²SCAN+rVV10 single point with Bader charges (4 atoms, 7×7×7 k-mesh): 9 s on 4 vCPUs (AMD EPYC)."]}}